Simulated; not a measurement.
{"formula": "Cs2KEuF6", "space_group": "Fm-3m", "property": "refractive index and optical absorption", "method": {"name": "r²SCAN by independent particles, moved to HSE06's gap, without excitons, local fields, phonons or spin–orbit coupling", "program": "dft", "known_error": "We have no test on magnets, and in our tests on 54 other crystals with direct gaps over 1.2 eV, it missed the refractive index measured below the gap by 3% on average."}, "notes": ["Spin–orbit coupling, which is left out, splits a partly filled f shell, and may change the gap and this spectrum markedly.", "The onsets share the error of HSE06's gap. We have no test on trivalent europium, whose empty 4f level may set the gap, and in our tests on three chalcogenides of divalent europium, whose gaps start from 4f levels, HSE06 was 1 to 1.5 eV narrower than the measured gap.", "The remaining notes are on the crystal's structure and ground state.", "r²SCAN puts Eu's filled 4f levels too high, which narrows the gap of a compound of divalent Eu or closes it, and its volume can be 5% too small. It also binds trivalent Eu too weakly, by about 0.6 eV for each Eu atom beyond its usual error, in our test against measurement.", "Beside the open 4f shell of trivalent Ce, Eu or Yb, the gap in r²SCAN usually opens at the 4f levels, and was 4 to 8 times too narrow in our tests on five oxides.", "r²SCAN can choose the wrong magnetic order, or give one to a crystal that really has none."], "caution": "Some of these results are doubtful; see the notes after them.", "values": {"refractive_index_at_long_wavelengths": 1.42, "electronic_permittivity": 2.01, "refractive_index_at_589_nm": 1.42, "abbe_number": 120, "onset_of_direct_absorption_at_1_per_μm_eV": 5.34, "onset_above_band_gap_eV": 0.03, "onset_of_direct_absorption_at_10_per_μm_eV": 8.4, "direct_absorption_at_589_nm_per_μm": 0, "efficiency_of_an_ideal_solar_cell_0.5_μm_thick_by_direct_absorption_percent": 0.0}, "structure": {"cell": {"a": 9.531}, "sites": [["Cs", "8c", 0.25, 0.25, 0.25], ["K", "4a", 0, 0, 0], ["Eu", "4b", 0.5, 0.5, 0.5], ["F", "24e", 0.2672, 0, 0]], "relaxed_in": "r²SCAN", "starting_structure": "a calculated one from the Alexandria database"}, "ground_state": {"method": "r²SCAN", "program": "dft", "energy_above_hull_meV_per_atom": 0, "magnetic_order": "ferromagnetic", "kind_of_order_is_decided_in_this_method": false}, "notes_on_the_results": {"notes": ["Every transition is moved up by 4.32 eV, which makes the least direct gap 5.33 eV, as in HSE06. The band gap in HSE06 is 5.30 eV, and without phonons nothing is absorbed between the two.", "The transition across r²SCAN's least direct gap, at L, is forbidden or nearly so: its Kane energy 2|p|²/m is under 0.01 eV. No transition at that point up to 3.0 eV higher has a mean Kane energy of 1 eV.", "Some polarisation reaches 1 per μm at 5.33 eV, and each has done so by 7.44 eV. But they don't all reach it at once until 7.69 eV.", "Up to 12 eV, the mean ε₂, smoothed by 0.1 eV, has peaks of 0.12 at 7.5 eV, 0.39 at 8.7 eV and 0.37 at 11.3 eV.", "The shift exceeds the gap that it corrects, so the strength of the absorption near the edge is uncertain. Where that absorption is strong, the index is uncertain too, even at long wavelengths. In a magnet one shift for all transitions is crude, and those within an ion's own shell, which colour many such crystals, are missing. Its magnetic order, with its orbitals, has less symmetry than the given structure, and so adds to any difference between polarisations. Domains, or warmth, would average that part out. r²SCAN misplaces the f levels of Eu, so the transitions from or to them are unreliable.", "The remaining notes are on the crystal's structure and ground state.", "Its Eu has a moment of about 6 μB, which marks it as trivalent, or nearly so. The real trivalent ion has no moment in its ground state, since its orbital moment, which is left out here, cancels its spin. r²SCAN also puts its one empty majority-spin 4f level at or just above the Fermi level, which closes any real gap or makes it far too narrow.", "The magnetic order is undecided, since the lowest states are too close to rank with confidence.", "A distortion to a lower symmetry strains the crystal by up to 0.3% and shifts atoms by up to 0.05 Å, which is averaged out in the structure that is given."]}, "run_times": {"this_property": ["HSE06 single point with band energies (10 atoms, 3×3×3 k-mesh, bands at 4 k-points, spin-polarised): 16 s on 16 vCPUs (AMD EPYC).", "r²SCAN single point with independent-particle optics (10 atoms, 6×6×6 k-mesh, 100 bands, k·p interpolation between the k-points, spin-polarised): 97 s on 4 vCPUs (AMD EPYC).", "r²SCAN single point with independent-particle optics (10 atoms, 6×6×6 k-mesh, 1 k-point for the optics, 27 empty bands, spin-polarised): 37 s on 4 vCPUs (AMD EPYC).", "Together these used 13 vCPU-minutes."]}}